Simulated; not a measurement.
{"formula": "HfCoCu", "space_group": "Cmcm", "property": "magnetic ground state among collinear orders", "method": {"name": "r²SCAN", "program": "dft", "known_error": "On metals of V to Ni other than oxides and halides in our tests, it told rightly whether a magnet has a net moment or is an antiferromagnet in 82 of 96, made strong magnets' net moments 14% too large on average, and gave moments to 13 of 22 that have no magnetic order. Its competing phases and elements may have used any of our builds. Put on one zero, their energies agreed within 0.13 meV per atom in nine of ten, but about one magnetic run in fifty ended in another state."}, "notes": ["The values leave out spin–orbit coupling.", "r²SCAN puts the magnetic metals Cr, Fe and Co too low in energy beside many of their compounds, so one that has been made can seem unstable, most of all where that element is among its competing phases."], "values": {"magnetic_order": "none", "kind_of_order_is_decided_in_this_method": true, "net_moment_μB_per_formula_unit": 0.0}, "structure": {"cell": {"a": 3.932, "b": 8.767, "c": 4.923}, "sites": [["Hf", "4c", 0, 0.2944, 0.25], ["Co", "4c", 0, 0.5968, 0.25], ["Cu", "4a", 0, 0, 0]], "relaxed_in": "r²SCAN", "starting_structure": "a calculated one from the Alexandria database"}, "ground_state": {"method": "r²SCAN", "program": "dft", "energy_above_hull_meV_per_atom": 105}, "notes_on_the_results": {"notes": ["No lower state came from starting with parallel or opposed spins."]}}